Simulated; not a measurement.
{"formula": "V6FeCo", "space_group": "Pm-3", "property": "orbital make-up of the electronic states", "method": {"name": "r²SCAN, with Löwdin's projections of the states", "program": "our DFT code", "known_error": "In our tests on 61 crystals, our DFT code and VASP agreed within 0.05 eV on a centre and 1 point on a share nine times in ten, but another choice of orbitals often changes a share by 10 to 60% of itself, and typically moves a centre by 0.1 eV, or by 0.3 for an early metal's d and 0.7 for a metal's p."}, "notes": ["Our DFT code projects the states on free atoms' orbitals, made orthogonal by Löwdin's method, and our own script averages over energy, so counts and shares are approximate.", "A shell's centre is the mean energy of the middle 80% of its filled states, over all its element's atoms, and its marks are the means around their 10% and 90% points. Its count includes its share of the bonds, so a formally empty shell has one too.", "Energies are from the Fermi level, and states are counted down to −12 eV, or −17 for V 3d. A shell may have gaps between its marks, so its centre is a mean and needn't be a level. Weight in a distant band can pull a mark far out, and the centre too.", "Densities of states are of both spins, and are converged to about 5%, except beside narrow peaks and in dips. Those at the Fermi level are averaged over about 0.1 eV, so beside a steep edge they take in its tail.", "The rest of the states lies in shells that aren't named, such as most elements' outer s, or in no orbital, as between the atoms. Most metals' empty p shells aren't projected on, so their neighbours' counts and shares take in part of that weight.", "The remaining notes are on the crystal's structure and ground state.", "r²SCAN puts the magnetic metals Cr, Fe and Co too low in energy beside many of their compounds, so one that has been made can seem unstable, most of all where that element is among its competing phases.", "r²SCAN can give a metal moments that are too large, or that the real one lacks, and can choose the wrong order."], "values": {"filled_shells": {"V 3d": {"electrons_per_atom": 4.0, "centre_eV": -1.79, "lower_mark_eV": -3.6, "upper_mark_eV": -0.5}, "Fe 3d": {"electrons_per_atom": 6.8, "centre_eV": -2.23, "lower_mark_eV": -3.6, "upper_mark_eV": -0.7}, "Co 3d": {"electrons_per_atom": 7.8, "centre_eV": -2.23, "lower_mark_eV": -3.4, "upper_mark_eV": -1.0}}, "states_at_the_fermi_level_per_eV_per_atom": 0.66, "mean_states_per_eV_per_atom_in_ranges_from_the_fermi_level": {"−1.5 to 0 eV": 1.38, "−0.3 to 0 eV": 0.85, "0 to 0.3 eV": 0.59, "0 to 1.5 eV": 1.06}, "shares_at_the_fermi_level_percent": {"V 3d": 69, "Fe 3d": 11, "Co 3d": 10, "the rest": 10}, "states_at_the_fermi_level_per_eV_per_atom_of_its_element": {"V 3d": 0.6, "Fe 3d": 0.57, "Co 3d": 0.55}}, "structure": {"cell": {"a": 4.626}, "sites": [["V", "6f", 0.2496, 0, 0.5], ["Fe", "1a", 0, 0, 0], ["Co", "1b", 0.5, 0.5, 0.5]], "relaxed_in": "r²SCAN", "starting_structure": "a calculated one from the Open Quantum Materials Database"}, "ground_state": {"method": "r²SCAN", "program": "our DFT code", "energy_above_hull_meV_per_atom": 4, "magnetic_order": "antiferromagnetic"}, "notes_on_the_results": {"notes": ["Within 1.5 eV of the Fermi level the density of states, per eV and atom and averaged over about 0.1 eV, is highest (2.20) at the lower end of that range. Within 1.5 eV of the Fermi level it is lowest (0.57) at +0.15 eV."]}, "run_times": {"this_property": ["Our DFT code, r²SCAN single point with density of states (16 atoms, 7×7×7 k-mesh, 12×12×12 k-mesh for the density of states, spin-polarised): 38 s on 16 vCPUs (AMD EPYC)."]}}